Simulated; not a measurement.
{"material": "amorphous SiO₂/largely crystalline HfO₂ with an oxide layer of 75% Dy and 25% Al", "family": "dipole layers between amorphous silica and largely crystalline hafnia", "design": {"dopant": "Dy", "codopant": "Al", "share": 25}, "added_cations_1e14_per_cm2": {"Al": 1.81, "Dy": 5.44}, "method": "Learned potentials made this structure. NEP89 quenched the two films, and PET-MAD relaxed them, and then, with every mass set to 25 u, melted the middle of the stack at 5000 K, held it at 3200 K for 4.5 ps, cooled it to 1400 K in 9 ps and then to 100 K, and relaxed it. r²SCAN in our DFT code at 500 eV (PAW, Γ point, dipole correction) then relaxed it for up to 12 steps, towards 0.12 eV/Å. Atoms tagged 0 stayed where the potentials put them, and those tagged 2 moved as one body. The undoped stacks' and crystalline oxides' values were calculated beforehand in our DFT code, with the same PAW files. A threshold shift is the vacuum step of a blank, which is the same stack with a layer of HfO₂, less this stack's. The learned potential is poor for open 4f shells, so it melted Y in place of Dy, and only the DFT relaxation tells the two apart. There Dy is trivalent, with its 4f electrons held in the core, so their levels are left out of the gap.", "check_against_measurements": "This method missed its check: for six elements, differences between mean shifts were 0.32 V off, where 0.25 was allowed and predicting no change gives 0.44. That supports a large change's direction, and not its size. The other quantities are unchecked. Measured with Al alone, in other stacks: +40 mV for each 10¹⁴/cm² (Suarez-Segovia et al., IEEE Electron Device Letters), and +0.12 V for 0.56 nm of its oxide (Zheng et al., IEEE Transactions on Electron Devices, 2022). Measured with Dy alone, in other stacks: about −0.25 V from a 1 nm cap, of which an unknown share reached the interface (Van Elshocht et al., Journal of Vacuum Science and Technology B 27, 209, 2009).", "limits": "There is no silicon channel, gate metal or fixed charge, and the layer was put at the interface by hand. The potentials have no explicit long-range electrostatics. PET-MAD's energies favour large dipoles more than r²SCAN's do, so it probably exaggerates differences between layers. The slab's free faces can set its gap. The melt's height is fixed by an assumed volume for each oxide, which the added thickness mostly repeats.", "note": "This is one small glass. Its step scatters from glass to glass by 0.6 to 1.2 V, depending on the layer, so only the mean of many is a prediction. A state's shares are as our DFT code divides it among the atoms, and another division would give other shares.", "caution": "Some of these results are doubtful; see the notes after them.", "zero_of_the_shifts": "The blank only adds HfO₂ to HfO₂, which should shift nothing, yet its vacuum step lies 0.26 ± 0.05 V from that of the stack with no layer, for an unknown cause. So the zero of these shifts is unsure by about that much, and those from the blank were mostly more negative than the measured ones.", "threshold_shift_of_all_cells_V": {"mean": -0.287, "standard_error": 0.082, "cells": 128, "mean_from_the_stack_with_no_layer": -0.023}, "r2SCAN": {"vacuum_step_hafnia_less_silica_eV": -0.68, "slab_gap_eV": 4.275, "highest_filled_state_shares": {"Si": 0.0, "O": 0.96, "Hf": 0.04, "Dy": 0.0, "Al": 0.0}, "lowest_empty_state_shares": {"Si": 0.0, "O": 0.44, "Hf": 0.55, "Dy": 0.0, "Al": 0.0}, "threshold_shift_V": -0.171, "largest_force_left_eV_per_angstrom": 0.089, "dopants": {"Al": {"effective_coordination_number": 3.95, "oxygen_bond_angstrom": 1.777, "share_of_its_oxygens_on_Si": 0.38, "share_of_its_oxygens_on_Hf": 0.38}, "Dy": {"effective_coordination_number": 5.09, "oxygen_bond_angstrom": 2.257, "share_of_its_oxygens_on_Si": 0.64, "share_of_its_oxygens_on_Hf": 0.36}}, "Si_O_Si_bridges": 39, "oxygens_on_one_Si": 17, "O_O_bonds": 0}, "structure_from_the_learned_potentials": {"cell_angstrom": [10.5, 10.5, 29.0], "elements": "Si O Si O O O O O O Si O O O O Si Si O Si O Si O O O O Si O Si Si O O Si O O Si Si Si O O O Si O Si O O O Si Si Si Si O O O O O O O O O O O Si Si O O Si O O Si O O O O O O O Hf Hf O O Hf O O O Hf O O Hf O Hf O O Hf O Hf O O Hf Hf O O Hf O O Hf O O O O Hf Hf Hf O O O O O Hf O Hf O O O O O O O O Hf Hf O O O Hf Hf Hf O O O O O O Hf Hf O O Dy O O Dy Al O Dy O O Dy O O Dy Al O O O Dy O", "tags": "00010100001101010001111001111001111101100101001000011001000111011110001111212111112121212121211111221211212122221112212222211211122122121222122211111111111111111111", "positions_angstrom": [[9.522, 5.212, 6.425], [1.116, 10.161, 7.636], [8.882, 2.516, 6.418], [0.831, 10.402, 13.142], [2.77, 6.05, 5.592], [4.15, 6.985, 12.497], [8.828, 3.955, 5.641], [6.67, 3.954, 8.991], [2.35, 8.626, 5.71], [1.227, 9.735, 6.046], [2.645, 9.053, 11.71], [1.075, 5.226, 12.325], [7.623, 1.512, 6.151], [4.57, 8.245, 10.14], [9.323, 7.994, 6.365], [3.147, 4.612, 9.168], [2.025, 3.406, 5.33], [4.542, 7.228, 8.876], [2.175, 1.933, 7.381], [3.59, 1.936, 10.566], [9.219, 6.374, 12.317], [0.238, 1.349, 9.254], [6.664, 6.741, 12.1], [5.944, 7.46, 8.057], [6.15, 8.318, 6.677], [5.092, 9.552, 12.413], [0.27, 6.575, 11.938], [9.74, 7.919, 9.487], [2.901, 0.818, 9.588], [8.635, 5.38, 7.793], [1.447, 2.0, 5.924], [8.656, 1.142, 10.689], [5.251, 1.799, 10.741], [5.364, 0.249, 13.474], [9.795, 2.497, 14.768], [8.088, 7.412, 11.751], [1.71, 0.561, 5.203], [4.083, 3.219, 9.447], [6.882, 0.776, 13.484], [3.375, 7.465, 6.161], [9.518, 6.581, 5.582], [5.515, 6.15, 13.054], [7.717, 8.217, 6.257], [4.208, 5.78, 9.539], [3.365, 7.484, 7.786], [2.111, 4.739, 6.306], [1.736, 9.082, 13.072], [8.258, 4.146, 8.768], [6.875, 0.624, 7.317], [3.033, 4.495, 7.602], [9.944, 7.774, 7.871], [4.361, 1.556, 13.3], [2.501, 2.37, 11.634], [5.924, 9.937, 6.769], [8.842, 2.826, 8.016], [9.915, 9.498, 9.808], [4.935, 7.755, 5.706], [0.576, 4.932, 6.805], [10.242, 9.147, 5.676], [0.372, 7.138, 10.398], [9.254, 0.42, 9.392], [5.716, 2.675, 9.383], [5.98, 1.523, 8.31], [8.301, 7.462, 10.11], [4.148, 8.448, 11.688], [9.053, 4.225, 10.148], [10.362, 2.489, 13.218], [1.67, 0.915, 8.533], [10.326, 1.927, 6.046], [8.086, 10.448, 8.162], [1.778, 4.375, 9.865], [5.192, 10.286, 15.047], [4.906, 0.756, 20.158], [3.148, 5.378, 18.151], [1.404, 4.632, 23.793], [1.609, 1.535, 17.428], [8.409, 6.077, 22.263], [0.666, 2.571, 15.738], [0.153, 6.398, 17.802], [8.752, 6.996, 18.231], [1.396, 5.318, 20.132], [0.331, 3.34, 18.3], [6.652, 2.242, 21.787], [9.74, 4.151, 19.841], [1.397, 2.189, 23.73], [3.08, 0.004, 17.89], [3.153, 3.484, 23.369], [5.917, 3.029, 18.347], [6.654, 3.491, 23.373], [5.734, 2.819, 15.357], [4.907, 9.883, 23.789], [6.172, 8.806, 18.591], [10.151, 7.484, 21.772], [3.112, 9.947, 19.781], [8.497, 0.727, 20.145], [5.315, 8.35, 16.856], [10.15, 10.12, 19.586], [3.531, 9.486, 16.101], [6.657, 10.211, 21.976], [8.41, 9.889, 23.787], [6.678, 1.616, 19.566], [3.157, 4.955, 21.977], [8.975, 1.124, 14.964], [1.941, 6.986, 18.358], [10.154, 10.21, 21.966], [5.858, 5.372, 17.166], [3.152, 2.234, 21.781], [1.486, 8.646, 19.469], [4.907, 0.826, 22.267], [10.157, 8.738, 23.355], [1.405, 0.823, 22.254], [10.146, 2.238, 21.776], [5.307, 4.562, 12.859], [6.698, 0.272, 17.979], [7.847, 7.349, 16.53], [8.405, 2.196, 23.739], [4.907, 6.074, 22.266], [2.564, 7.877, 16.772], [3.158, 8.737, 23.359], [6.667, 7.49, 21.781], [3.161, 7.483, 21.777], [3.159, 10.207, 21.969], [4.901, 4.635, 23.797], [8.325, 8.84, 12.405], [1.076, 5.405, 15.548], [1.406, 7.441, 23.725], [1.437, 0.686, 20.163], [3.077, 4.224, 19.784], [10.288, 4.498, 16.689], [8.417, 7.446, 23.738], [6.656, 4.962, 21.984], [4.491, 8.564, 19.493], [8.405, 0.83, 22.261], [1.406, 6.069, 22.259], [6.671, 4.87, 19.054], [4.9, 2.192, 23.743], [8.646, 5.836, 20.13], [4.912, 7.442, 23.736], [8.406, 4.64, 23.794], [10.156, 4.956, 21.973], [4.906, 4.975, 20.131], [6.662, 8.739, 23.365], [10.152, 3.486, 23.365], [1.408, 9.883, 23.78], [8.992, 3.768, 15.318], [6.923, 1.104, 15.824], [5.557, 6.523, 14.623], [0.945, 7.632, 13.024], [4.409, 3.83, 16.831], [6.188, 6.852, 16.234], [7.961, 3.313, 19.855], [2.073, 1.847, 13.862], [3.306, 3.807, 14.586], [3.005, 2.772, 18.338], [0.283, 3.408, 11.046], [0.059, 0.427, 17.871], [8.641, 4.85, 17.921], [2.358, 5.896, 14.089], [4.857, 3.215, 13.886], [2.757, 8.878, 14.31], [6.766, 6.954, 18.934], [2.514, 0.796, 15.704], [8.943, 0.304, 12.727], [8.762, 8.808, 18.989]]}, "structure_after_r2SCAN": {"cell_angstrom": [10.5, 10.5, 29.0], "elements": "Si O Si O O O O O O Si O O O O Si Si O Si O Si O O O O Si O Si Si O O Si O O Si Si Si O O O Si O Si O O O Si Si Si Si O O O O O O O O O O O Si Si O O Si O O Si O O O O O O O Hf Hf O O Hf O O O Hf O O Hf O Hf O O Hf O Hf O O Hf Hf O O Hf O O Hf O O O O Hf Hf Hf O O O O O Hf O Hf O O O O O O O O Hf Hf O O O Hf Hf Hf O O O O O O Hf Hf O O Dy O O Dy Al O Dy O O Dy O O Dy Al O O O Dy O", "tags": "00010100001101010001111001111001111101100101001000011001000111011110001111212111112121212121211111221211212122221112212222211211122122121222122211111111111111111111", "positions_angstrom": [[9.522, 5.212, 6.425], [1.116, 10.161, 7.636], [8.882, 2.516, 6.418], [0.652, 10.323, 12.979], [2.77, 6.05, 5.592], [3.962, 6.917, 12.272], [8.828, 3.955, 5.641], [6.67, 3.954, 8.991], [2.35, 8.626, 5.71], [1.227, 9.735, 6.046], [2.478, 8.999, 11.536], [0.914, 5.152, 12.271], [7.623, 1.512, 6.151], [4.522, 8.306, 10.064], [9.323, 7.994, 6.365], [3.142, 4.618, 9.168], [2.025, 3.406, 5.33], [4.542, 7.228, 8.876], [2.175, 1.933, 7.381], [3.582, 1.926, 10.544], [9.068, 6.352, 12.268], [0.234, 1.331, 9.253], [6.507, 6.636, 11.921], [5.944, 7.46, 8.057], [6.15, 8.318, 6.677], [4.949, 9.459, 12.352], [0.12, 6.505, 11.896], [9.672, 7.906, 9.474], [2.925, 0.793, 9.556], [8.635, 5.38, 7.793], [1.447, 2.0, 5.924], [8.603, 1.173, 10.629], [5.245, 1.812, 10.726], [5.231, 0.187, 13.365], [9.652, 2.407, 14.594], [7.931, 7.353, 11.659], [1.71, 0.561, 5.203], [4.071, 3.216, 9.426], [6.736, 0.726, 13.34], [3.375, 7.465, 6.161], [9.518, 6.581, 5.582], [5.303, 6.036, 12.793], [7.717, 8.217, 6.257], [4.225, 5.775, 9.527], [3.365, 7.484, 7.786], [2.111, 4.739, 6.306], [1.585, 9.028, 12.912], [8.258, 4.146, 8.768], [6.875, 0.624, 7.317], [3.033, 4.495, 7.602], [9.944, 7.774, 7.871], [4.189, 1.445, 13.104], [2.424, 2.373, 11.531], [5.924, 9.937, 6.769], [8.842, 2.826, 8.016], [9.852, 9.483, 9.836], [4.935, 7.755, 5.706], [0.576, 4.932, 6.805], [10.242, 9.147, 5.676], [0.271, 7.086, 10.371], [9.234, 0.414, 9.381], [5.709, 2.683, 9.374], [5.98, 1.523, 8.31], [8.214, 7.437, 10.029], [3.988, 8.423, 11.579], [9.034, 4.251, 10.146], [10.264, 2.403, 13.07], [1.67, 0.915, 8.533], [10.326, 1.927, 6.046], [8.086, 10.448, 8.162], [1.766, 4.404, 9.852], [5.057, 10.291, 14.947], [4.682, 0.59, 19.841], [2.91, 5.248, 17.824], [1.168, 4.579, 23.458], [1.418, 1.379, 17.3], [8.173, 6.024, 21.928], [0.498, 2.461, 15.591], [-0.056, 6.318, 17.469], [8.534, 6.868, 17.884], [1.2, 5.358, 19.818], [0.196, 3.239, 18.136], [6.416, 2.188, 21.452], [9.487, 4.014, 19.597], [1.161, 2.136, 23.396], [2.866, -0.145, 17.686], [2.917, 3.431, 23.035], [5.85, 2.808, 17.884], [6.418, 3.438, 23.039], [5.587, 2.793, 15.048], [4.671, 9.83, 23.455], [5.937, 8.648, 18.338], [9.915, 7.431, 21.438], [2.872, 9.736, 19.54], [8.272, 0.609, 19.823], [5.135, 8.204, 16.577], [9.91, 9.959, 19.275], [3.387, 9.403, 15.913], [6.421, 10.158, 21.642], [8.174, 9.836, 23.453], [6.451, 1.455, 19.244], [2.921, 4.902, 21.643], [8.824, 1.047, 14.794], [1.721, 6.868, 18.063], [9.917, 10.157, 21.631], [5.625, 5.22, 16.876], [2.916, 2.181, 21.447], [1.21, 8.526, 19.179], [4.671, 0.773, 21.933], [9.921, 8.685, 23.021], [1.169, 0.77, 21.92], [9.91, 2.185, 21.441], [5.07, 4.46, 12.524], [6.485, 0.085, 17.719], [7.653, 7.142, 16.169], [8.169, 2.143, 23.404], [4.671, 6.021, 21.932], [2.385, 7.768, 16.482], [2.922, 8.684, 23.025], [6.431, 7.436, 21.446], [2.924, 7.43, 21.442], [2.923, 10.154, 21.634], [4.665, 4.582, 23.463], [8.097, 8.781, 12.321], [0.972, 5.255, 15.355], [1.17, 7.388, 23.391], [1.217, 0.596, 19.807], [2.825, 4.132, 19.47], [10.161, 4.382, 16.479], [8.18, 7.392, 23.403], [6.42, 4.909, 21.649], [4.204, 8.341, 19.151], [8.169, 0.777, 21.926], [1.17, 6.016, 21.924], [6.478, 4.713, 18.707], [4.664, 2.139, 23.409], [8.402, 5.72, 19.817], [4.676, 7.389, 23.401], [8.17, 4.586, 23.46], [9.92, 4.903, 21.639], [4.703, 4.721, 19.752], [6.426, 8.686, 23.031], [9.916, 3.432, 23.031], [1.172, 9.83, 23.446], [8.848, 3.693, 15.094], [6.77, 1.138, 15.681], [5.248, 6.33, 14.382], [0.833, 7.561, 12.953], [4.191, 3.668, 16.546], [5.972, 6.698, 15.956], [7.733, 3.177, 19.561], [1.918, 1.752, 13.734], [3.148, 3.701, 14.357], [2.858, 2.648, 18.092], [0.251, 3.346, 10.982], [-0.19, 0.272, 17.57], [8.471, 4.711, 17.643], [2.289, 5.816, 13.956], [4.682, 3.137, 13.608], [2.672, 8.914, 14.093], [6.549, 6.797, 18.583], [2.38, 0.743, 15.559], [8.797, 0.224, 12.621], [8.508, 8.672, 18.664]]}, "notes_on_the_results": {"known_limit": "Where our DFT code holds a lanthanide's 4f shell in the core, it uses pslibrary's PAW files with an added f projector. That projector was set by agreement with VASP, so a repeat in VASP isn't wholly independent. "}, "run_times": ["melt and quench of 2 cells with the learned potential PET-MAD, 64 runs (164 atoms): 2,226 to 5,604 s each on 4 vCPUs (AMD EPYC, Intel Xeon).", "r²SCAN relaxation in our DFT code, 128 runs (164 atoms): 126 to 999 s each on 16 vCPUs (AMD EPYC, Intel Xeon).", "HSE06 single point in our DFT code, 4 runs (164 atoms): 630 to 1,630 s each on 16 vCPUs (AMD EPYC, Intel Xeon)."]}